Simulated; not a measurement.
{"formula": "Al2TiO5", "space_group": "Cmcm", "property": "point defect", "of": {"defect": "interstitial H"}, "method": {"name": "DD-RSH-CAM supercell at one k-point, with the atoms held where r²SCAN left them after a search in PBEsol, and corrected for its size", "program": "Our DFT code for the hybrid's energies, with VASP 6.6.1 for the search and the defect's orbitals, our DFT code for the band gap and the permittivities, and pydefect 0.10.1 for the correction", "known_error": "This sort of defect wasn't checked systematically, but donors' levels deeper than 0.1 eV were 0.4 eV from measured ones on average, and anion vacancies' 0.2 eV. Those checks against measurement, and any on this hybrid's levels in the notes, took its energies from VASP, and weren't repeated with our DFT code's, which are used here."}, "notes": ["Charges from +1 to −1 were calculated, in a supercell of 96 atoms whose images lie 10.0 Å apart. There, at one mean-value k-point, away from Γ, VASP relaxed ten defect structures with PBEsol, and then, with r²SCAN, the best at each charge that the defect held. A relaxation stops, often at its first step in the second functional, once it is predicted to gain under 4 meV more in the first or 8 meV in the second, and that gain is counted. One that runs out of steps may have up to 50 meV left. The size correction (after Kumagai and Oba) uses a static permittivity of 9 to 24 by axis.", "Only its likeliest places were calculated, so a lower one may have been missed. Only the nearest neighbours are listed, so longer bonds may be left out.", "The remaining notes are on the crystal's structure and ground state.", "In a wide-gap oxide of Ti, V, Nb, Ta, Mo or W, the gap in r²SCAN is typically 0 to 15% below the measured edge of absorption, by our tests."], "caution": "Some of these results are doubtful; see the notes after them.", "structure": {"cell": {"a": 3.592, "b": 9.347, "c": 9.671}, "sites": [["Al", "8f", 0, 0.1405, 0.0557], ["Ti", "4c", 0, 0.8159, 0.25], ["O", "4c", 0, 0.2359, 0.25], ["O", "8f", 0, 0.0445, 0.617], ["O", "8f", 0, 0.3125, 0.5665]], "relaxed_in": "r²SCAN", "starting_structure": "a calculated one from the Materials Project"}, "values": {"host_band_gap_eV": 6.6, "stable_charges": [1, 0, -1], "transition_levels": [{"charges": "+1/0", "above_valence_band_eV": 4.4, "below_conduction_band_eV": 2.19}, {"charges": "0/-1", "above_valence_band_eV": 6.15, "below_conduction_band_eV": 0.44}]}, "ground_state": {"method": "r²SCAN", "program": "our DFT code", "energy_above_hull_meV_per_atom": 23, "magnetic_order": "none"}, "notes_on_the_results": {"notes": ["VASP then ran DD-RSH-CAM on three of the defect's structures and on the perfect cell, with the atoms held. Those are the states that were stable in r²SCAN or might become so, and the hybrid hasn't tested any other charge. The valence-band top is the perfect cell's highest level, moved by r²SCAN's step from its k-point to the true top, and the gap of 6.6 eV is DD-RSH-CAM's by our DFT code. DD-RSH-CAM's share of exact exchange falls from 100% at short range to 26% at long range, which is the inverse of the crystal's electronic permittivity, and is half way between at 0.3 Å. Where a band edge is made of d levels whose shell isn't full, DD-RSH-CAM's gap can be far too wide: by 1 to 3 eV in the monoxides from MnO to NiO (Liu et al., 2020, J. Phys.: Condens. Matter 32, 015502). In our tests it is 0.7 eV too wide in TiO₂, whose shell is empty, and in LiCoO₂, whose cobalt has no moment, it is 6.5 eV where HSE06 gives 4.2. Our DFT code then ran each of VASP's DD-RSH-CAM supercells again, with its own PAW files, starting from VASP's spins, and sought no other spin. The hybrid's energies and forces, the potentials for its size corrections and the perfect cell's levels are all our DFT code's. VASP's runs give only the shapes and heights of the defect's orbitals, which decide whether a state counts, and the atoms' shares of the spin.", "As the Fermi level rises through the gap, the defect's charge goes from +1 to 0, then −1. (+1/0) lies 4.40 eV above the valence-band top and 2.19 eV below the conduction-band bottom. (0/−1) lies 6.15 eV above the valence-band top and 0.44 eV below the conduction-band bottom.", "Counting from the valence-band top, the study from r²SCAN's energies, in HSE06's gap of 4.8 eV, has (+1/0) at 3.85 eV; (0/−1) at 4.11 eV. That puts (+1/0) 0.90 eV and (0/−1) 0.64 eV below HSE06's conduction-band bottom.", "At a charge of +1, it has 1 O at 1.00 Å. At a charge of 0, with one unpaired electron and 94% of the atoms' spin on one Ti, it has 1 O at 0.99 Å. At a charge of −1, it has 2 Ti at 1.85 Å and 1 O at 2.15 Å.", "At a charge of 0, DD-RSH-CAM leaves a force of 1.3 eV/Å, net of any in the perfect cell, on an atom, so that state might gain up to some tenths of an eV by relaxing.", "In the study in r²SCAN, the last electron at a charge of −1 is bound hardly more deeply, if at all, than one that traps itself in the perfect crystal, which gains 0.53 eV with its self-interaction avoided. So it may belong or pass to the host, and that charge may not be stable."]}, "run_times": {"this_property": ["Our DFT code, r²SCAN DFPT permittivity and Born charges with their ground state (16 atoms, 80 k-points, further k-points of its own for the field's response): 14 s on 4 vCPUs (Intel Xeon 6975P-C).", "Our DFT code, RPA@r²SCAN dielectric matrix at one q-point with its ground state (16 atoms, 5 k-points, 677 empty bands, 150 eV screening cutoff): 10 s on 16 vCPUs (AMD EPYC).", "Our DFT code, DD-RSH-CAM single point (16 atoms, 48 k-points): 25 s on 16 vCPUs (AMD EPYC).", "Our DFT code, DD-RSH-CAM's screened stand-in single point with band energies (16 atoms, 48 k-points, bands at 3 k-points): 38 s on 16 vCPUs (AMD EPYC).", "Our DFT code, r²SCAN single point (16 atoms, 80 k-points): 15 s on 4 vCPUs (Intel Xeon Platinum 8259CL).", "Our DFT code, HSE06 single point with band energies (16 atoms, 48 k-points, bands at 3 k-points): 32 s on 16 vCPUs (AMD EPYC).", "Our DFT code, r²SCAN single point with band energies (16 atoms, 108 k-points, bands at 4 k-points): 4 s on 4 vCPUs (AMD EPYC).", "Our DFT code, r²SCAN DFPT Γ-point phonons, permittivity and Born charges with their ground state (16 atoms, 80 k-points, further k-points of its own for the field's response): 14 s on 16 vCPUs (AMD EPYC).", "pydefect, finite-size charge corrections, 14 runs: 2 to 3 s each on 4 vCPUs, summing to 35 s.", "Our DFT code, DD-RSH-CAM single point of a supercell, 4 runs (1 k-point): from 3.0 min (97 atoms) to 9.7 min (97 atoms, spin-polarised) on 4 vCPUs (Intel Xeon), summing to 21 min.", "Its runs, timed or not, include those on the perfect crystal, and the semilocal search for the defect's structures."]}}